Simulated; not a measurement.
{"formula": "HgCr2Se4", "space_group": "Fd-3m", "property": "sound speeds, the Debye temperature, and rough estimates of the thermal conductivity", "method": {"name": "Christoffel's equation for sound, starting from the crystal as relaxed in RPBE", "program": "dft", "run_in": "RPBE", "by_quantity": ["Debye temperature, longitudinal speed of sound, transverse speed of sound: RPBE, from the elastic constants"], "in_general": "The elastic constants, from strained cells in the ground state's own method, give the speeds and the Debye temperature. Cahill's model gives the conductivity of a glass, and Slack's formula a rough one for the crystal, with no scattering calculated and the anharmonicity guessed from Poisson's ratio. In our test on 51 measured crystals, with r²SCAN's elastic constants, Slack's was typically off by a factor of 2.6, either way. The ground state's own program gives the stresses. Our own scripts fit the elastic constants to them, and apply the published formulas.", "caveats": ["The ground state's runs didn't search the filling of the open d or f shell, so a state of lower energy, perhaps with a gap, may have been missed."]}, "structure": {"origin_choice": 2, "cell": {"a": 11.025}, "sites": [["Hg", "8a", 0.125, 0.125, 0.125], ["Cr", "16d", 0.5, 0.5, 0.5], ["Se", "32e", 0.2668, 0.2668, 0.2668]], "relaxed_in": "RPBE", "starting_structure": "a calculated one from the Materials Project"}, "values": {"longitudinal_sound_speed_of_a_polycrystal_in_km/s": 3.77, "shear_sound_speed_of_a_polycrystal_in_km/s": 1.95, "Debye_mean_of_the_sound_speeds_in_km/s": 2.17, "highest_sound_speed_in_any_direction_in_km/s": 3.97, "lowest_sound_speed_in_any_direction_in_km/s": 1.61, "acoustic_impedance_of_a_polycrystal_in_MRayl": 23.2, "Debye_temperature_from_the_elastic_constants_in_K": 225, "least_lattice_thermal_conductivity_at_300_K_by_Cahill's_model_in_W/(m_K)": 0.49, "lattice_thermal_conductivity_at_300_K_by_Slack's_formula_in_W/(m_K)": null}, "notes_on_the_results": {"notes": ["Sound, from the elastic constants by the DFT code's RPBE: in a polycrystal 3.77 km/s lengthwise and 1.95 in shear, from a bulk modulus of 56.3 GPa, a shear modulus of 23.5 GPa and a density of 6.15 g/cm³. Its acoustic impedance is 23.2 MRayl.", "The three waves' speeds in km/s are 3.55, 2.23 and 2.23 along a. Over all directions they range from 1.61 to 3.97.", "Debye temperature: 225 K, from a mean speed of 2.17 km/s, which is over the single crystal's directions and weights the slowest waves most.", "Cahill's model gives 0.49 W/(m K) at 300 K for the conductivity that its lattice would have as a glass, which is roughly the least that it could have.", "In RPBE it is a metal, whose electrons carry and scatter heat, so Slack's estimate is left out."]}, "run_times": {"this_calculation": ["RPBE relaxation in a fixed cell for the elastic constants, 3 runs (14 atoms, 9×9×9 k-mesh, spin-polarised): from 36 s (1 step) to 2.0 min (4 steps) on 16 vCPUs, summing to 4.5 min."]}}